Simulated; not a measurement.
{"formula": "ZnGa4As4S", "space_group": "R3m", "property": "point defect", "of": {"defect": "S vacancy"}, "method": {"name": "HSE06 supercell at one k-point, with the atoms held where r²SCAN left them after a search in PBEsol, and corrected for its size", "program": "VASP 6.6.1, with our DFT code for the band gap and the permittivities, and pydefect 0.10.1 for the correction", "known_error": "Seven anion vacancies' levels were 0.5 eV from measured ones on average."}, "notes": ["Charges from +2 to 0 were calculated, in a supercell of 70 atoms whose images lie 10.5 Å apart. There, at one mean-value k-point, away from Γ, VASP relaxed seven defect structures with PBEsol, and then, with r²SCAN, the best at each charge that the defect held. A relaxation stops, often at its first step in the second functional, once it is predicted to gain under 4 meV more in the first or 8 meV in the second, and that gain is counted. One that runs out of steps may have up to 50 meV left. The size correction (after Kumagai and Oba) uses a static permittivity of 12.3 to 12.8 by axis."], "caution": "Some of these results are doubtful; see the notes after them.", "values": {"host_band_gap_eV": 1.42, "stable_charges": null, "transition_levels": [{"charges": "+2/0", "above_valence_band_eV": 0.19, "below_conduction_band_eV": 1.24}]}, "structure": {"cell": {"a": 3.977, "c": 48.6}, "sites": [["Zn", "3a", 0, 0, 0], ["Ga", "3a", 0, 0, 0.1994], ["Ga", "3a", 0, 0, 0.3978], ["Ga", "3a", 0, 0, 0.6003], ["Ga", "3a", 0, 0, 0.7985], ["As", "3a", 0, 0, 0.1486], ["As", "3a", 0, 0, 0.5496], ["As", "3a", 0, 0, 0.7477], ["As", "3a", 0, 0, 0.9505], ["S", "3a", 0, 0, 0.3501]], "relaxed_in": "r²SCAN", "starting_structure": "a calculated one, made by putting other elements into a structure from the Materials Project or the Crystallography Open Database and relaxing it with the learned potential PET-OMat"}, "ground_state": {"method": "r²SCAN", "program": "our DFT code", "energy_above_hull_meV_per_atom": 22, "magnetic_order": "none"}, "notes_on_the_results": {"notes": ["VASP then ran HSE06 on three of the defect's structures and on the perfect cell, with the atoms held. Those are the states that were stable in r²SCAN or might become so, and the hybrid hasn't tested any other charge. The valence-band top is the perfect cell's highest level, moved by r²SCAN's step from its k-point to the true top, and the gap of 1.4 eV is HSE06's by our DFT code.", "The study in r²SCAN has these doubts. A separate search, for the crystal's doping limits, found this defect lower, with a formation energy at the valence-band top of 4.07 eV at a charge of −2. So which charges are stable isn't settled, nor is any level or energy that this undercuts. The hybrid ran only on its structures, so a level beside a charge of −2 isn't settled here either.", "As the Fermi level rises through the gap, the defect's charge seems to go from +2 to 0. (+2/0) lies 0.19 eV above the valence-band top and 1.24 eV below the conduction-band bottom. It takes more than one electron at once (negative U), and there the charge +1 lies 0.15 eV higher. No negative state was found to be stable in the gap.", "Counting from the valence-band top, the study from r²SCAN's energies, in the same gap, has (+2/0) at 0.06 eV.", "At a charge of +2, its nearest Ga (at first 2.32 Å away) moves about 0.45 Å outwards, and its 3 nearest Zn (at first 2.44 Å away) move about 0.6 Å outwards. At a charge of 0, its nearest Ga (at first 2.32 Å away) moves about 0.6 Å inwards, and its 3 nearest Zn (at first 2.44 Å away) move by up to 0.5 Å outwards and 0.4 Å inwards.", "No run was made at a negative charge, since the search stops where PBEsol shows no level of the defect's own for more electrons, so such a state isn't ruled out. That near the valence-band top, and at so high a charge, (+2/0) may not lie in the gap at all, given the error of the correction for the cell's size. Not every starting structure settled in the search for a distortion that traps an electron at a charge of +2, so a lower state at a charge of +1 may have been missed.", "The remaining notes are on the crystal's structure and ground state.", "At its size, the gap in r²SCAN is typically 20 to 40% too narrow, by our tests, and can be under half the real one."]}, "run_times": {"this_property": ["Our DFT code, r²SCAN single point (10 atoms, 49 k-points): 7 s on 4 vCPUs (Intel Xeon 6975P-C).", "Our DFT code, HSE06 single point with band energies (10 atoms, 100 k-points, bands at 2 k-points): 1.9 min on 16 vCPUs (AMD EPYC).", "Our DFT code, r²SCAN single point with band energies (10 atoms, 100 k-points, bands at 4 k-points): 11 s on 4 vCPUs (AMD EPYC).", "Our DFT code, r²SCAN DFPT Γ-point phonons, permittivity and Born charges with their ground state (10 atoms, 121 k-points, 484-point k-mesh for the density and further k-points of its own for the field's response): 3.0 min on 16 vCPUs (AMD EPYC).", "pydefect, finite-size charge corrections, 11 runs: 2 s each on 4 vCPUs, summing to 22 s.", "Its runs, timed or not, include those on the perfect crystal, and the semilocal search for the defect's structures."]}}